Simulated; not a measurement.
{"series": "Capture at the levels of Ti_In–O_i in bixbyite In₂O₃", "what_changes": "the charge", "about": "These values are gathered from the members' own records, and the series may have further members that aren't given here. A pair of members is compared in the methods that have both. The methods disagree on it if two put it in opposite orders, each by more than any stated margin, and it's otherwise too close to tell if one is within that margin. Signs are counted likewise. A percentage is null where the mean size is within the margin. Agreement between methods doesn't show that they're right.", "quantities": [{"quantity": "the level above the valence band, in eV", "methods_and_checks": ["DFT, in supercells of 120 to 224 sites, with the screened hybrid HSE06, r²SCAN with 1/ε∞ of exact exchange (DD-r²SCAN), the middle-range hybrid HISS and plain r²SCAN. Each has its own band edges and its own curves, along the line between the two charges' minima. A small v is a vacancy. HSE06's levels passed their lab check, missing 55 measured ones, mostly in Si, Ge and GaN, by 0.13 eV on average (10% of the gap), while HISS's and r²SCAN's failed it. HSE06's differences within a host missed by 0.14 eV, nearly their own mean size, its only three in oxides were about 0.4 eV too shallow, and no gate oxide or silicon nitride was checked."], "members": [{"member": "(+2/+1)", "note": "It lies on site 2 of In's 2 kinds (6 O at a mean 2.19 Å in the crystal). Its own record has further notes. It's outside the gap in r²SCAN.", "HSE06": 0.52, "DD-r²SCAN": 0.95, "HISS": 0.93}, {"member": "(0/-1)", "note": "It lies on site 2 of In's 2 kinds (6 O at a mean 2.19 Å in the crystal). 0 is never the stable charge. Its own record has further notes.", "HSE06": 1.79, "DD-r²SCAN": 2.24, "HISS": 2.11, "r²SCAN": 1.2}]}, {"quantity": "the mean of the two charges' relaxation energies, in eV", "methods_and_checks": ["DFT, in supercells of 120 to 224 sites, with the screened hybrid HSE06, r²SCAN with 1/ε∞ of exact exchange (DD-r²SCAN), the middle-range hybrid HISS and plain r²SCAN. Each has its own band edges and its own curves, along the line between the two charges' minima. A small v is a vacancy. These missed their lab check: 20 in HSE06, mostly in GaN, were too large by 0.17 eV on average (53% of their mean), as an offset and not a factor, though changes within a host were good to 28%."], "members": [{"member": "(+2/+1)", "note": "It lies on site 2 of In's 2 kinds (6 O at a mean 2.19 Å in the crystal). Its own record has further notes. HSE06's, DD-r²SCAN's and r²SCAN's rest on an extended curve.", "HSE06": 1.32, "DD-r²SCAN": 1.42, "HISS": 1.51}, {"member": "(0/-1)", "note": "It lies on site 2 of In's 2 kinds (6 O at a mean 2.19 Å in the crystal). 0 is never the stable charge. Its own record has further notes.", "HSE06": 1.6, "DD-r²SCAN": 1.72, "HISS": 1.87, "r²SCAN": 1.22}]}, {"quantity": "the classical barrier to capturing an electron, in eV, where the level is in the gap and the curves give one under 2.5", "methods_and_checks": ["DFT, in supercells of 120 to 224 sites, with the screened hybrid HSE06, r²SCAN with 1/ε∞ of exact exchange (DD-r²SCAN), the middle-range hybrid HISS and plain r²SCAN. Each has its own band edges and its own curves, along the line between the two charges' minima. A small v is a vacancy. These missed their lab check: half of 16 in HSE06 were 0.12 to 2.3 eV where the measured activation energy is under 0.09, so a high one doesn't show that the real capture is slow."], "members": [{"member": "(+2/+1)", "note": "It lies on site 2 of In's 2 kinds (6 O at a mean 2.19 Å in the crystal). Its own record has further notes.", "HSE06": 0.07}, {"member": "(0/-1)", "note": "It lies on site 2 of In's 2 kinds (6 O at a mean 2.19 Å in the crystal). 0 is never the stable charge. Its own record has further notes.", "DD-r²SCAN": 0.06, "HISS": 0.06}]}, {"quantity": "the classical barrier to capturing a hole, in eV, where the level is in the gap and the curves give one under 2.5", "methods_and_checks": ["DFT, in supercells of 120 to 224 sites, with the screened hybrid HSE06, r²SCAN with 1/ε∞ of exact exchange (DD-r²SCAN), the middle-range hybrid HISS and plain r²SCAN. Each has its own band edges and its own curves, along the line between the two charges' minima. A small v is a vacancy. These missed their lab check: half of 16 in HSE06 were 0.12 to 2.3 eV where the measured activation energy is under 0.09, so a high one doesn't show that the real capture is slow."], "members": [{"member": "(+2/+1)", "note": "It lies on site 2 of In's 2 kinds (6 O at a mean 2.19 Å in the crystal). Its own record has further notes. DD-r²SCAN's rests on an extended curve.", "DD-r²SCAN": 0.03, "HISS": 0.06}, {"member": "(0/-1)", "note": "It lies on site 2 of In's 2 kinds (6 O at a mean 2.19 Å in the crystal). 0 is never the stable charge. Its own record has further notes. HSE06's, HISS's and r²SCAN's rest on an extended curve.", "HSE06": 0.08, "HISS": 0.09, "r²SCAN": 0.03}]}]}